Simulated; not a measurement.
{"formula": "Mn3Sc3Se8", "space_group": "R-3m", "property": "Bader charges", "method": {"name": "r²SCAN, with Bader's analysis of the density", "program": "our DFT code", "known_error": "In our tests on over 100 crystals, our DFT code's and VASP's mean charges of an element differed by 0.01 e in the median, and by about 0.3 e at most, in perchlorates, where our DFT code's match a calculation with all the electrons."}, "notes": ["Sites are numbered by element in the order of the structure's list, and are given only where an element's atoms differ by 0.05 e or more.", "A range is over the atoms of one site, which the magnetic order or its distortion makes unlike.", "A Bader charge is not an oxidation state: in a salt it's usually smaller, and in an alloy it also counts how the atoms share the space.", "Our own script averages the atoms' charges, and gives any maximum of the density on a bond between two like atoms of a non-metal or metalloid to those atoms.", "The remaining notes are on the crystal's structure and ground state.", "r²SCAN can choose the wrong magnetic order, or give one to a crystal that really has none."], "caution": "The crystal's structure or ground state is in some doubt; see the notes after the results.", "values": {"mean_charges_e": {"Mn": 1.19, "Sc": 1.82, "Se": -1.13}, "charges_of_unlike_sites_e": {"Mn1": 1.23, "Mn2": 1.17, "Se1": -1.2, "Se2": {"from": -1.14, "to": -1.09}}, "mean_basin_volumes_Å3": {"Mn": 14.3, "Sc": 10.7, "Se": 32.6}}, "structure": {"cell": {"a": 7.813, "c": 19.075}, "sites": [["Mn", "3a", 0, 0, 0], ["Mn", "6c", 0, 0, 0.3751], ["Sc", "9d", 0.5, 0, 0.5], ["Se", "6c", 0, 0, 0.2438], ["Se", "18h", 0.1563, 0.8437, 0.0834]], "relaxed_in": "r²SCAN", "starting_structure": "a calculated one from the Alexandria database"}, "ground_state": {"method": "r²SCAN", "program": "our DFT code", "energy_above_hull_meV_per_atom": 24, "magnetic_order": "antiferromagnetic"}, "notes_on_the_results": {"notes": ["The remaining notes are on the crystal's structure and ground state.", "In its magnetic order, a distortion strains the crystal by up to 2.1% and shifts atoms by up to 0.09 Å, which is averaged out in the structure that is given.", "Calculated moments can open a gap as narrow as this crystal's in one that is really a metal, as r²SCAN's do in TaSe₂, though a real gap may also be wider."]}, "run_times": {"this_property": ["Our DFT code, r²SCAN single point with Bader charges (28 atoms, 200 k-points, spin-polarised): 2.0 min on 16 vCPUs (AMD EPYC)."]}}